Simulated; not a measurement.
{"formula": "LaRh3Ge2", "space_group": "P6/mmm", "property": "plasma frequency and Fermi velocity", "method": {"name": "r²SCAN", "program": "The DFT code and BoltzTraP2 26.3.1", "known_error": "In our tests on 28 metals, its plasma frequencies missed the measured ones by 13% in the median and were mostly too high, most of all in the magnets Fe and FeSn, at 1.7 and 2.6 times the measured."}, "notes": ["BoltzTraP2 interpolated the bands from 190 irreducible k-points. The sums over the Fermi surface are at 300 K, without spin–orbit coupling. The plasma frequency is Drude's, unscreened. All electrons are taken to have one mean free path λ, which isn't calculated. Correlations that make electrons heavier are left out."], "values": {"plasma_frequency_eV": 4.46, "rms_fermi_velocity_1e5_m_per_s": 7.45, "resistivity_times_mean_free_path_1e-16_ohm_m2": 19.8, "lowest_plasma_frequency_eV": 2.72, "highest_plasma_frequency_eV": 6.7, "resistivity_times_mean_free_path_along_best_axis_1e-16_ohm_m2": 9.4, "resistivity_times_mean_free_path_along_worst_axis_1e-16_ohm_m2": 44.6}, "structure": {"cell": {"a": 5.678, "c": 3.76}, "sites": [["La", "1a", 0, 0, 0], ["Rh", "3g", 0.5, 0, 0.5], ["Ge", "2c", "1/3", "2/3", 0]], "relaxed_in": "r²SCAN", "starting_structure": "a calculated one from the Open Quantum Materials Database"}, "ground_state": {"method": "r²SCAN", "program": "dft", "energy_above_hull_meV_per_atom": 21, "magnetic_order": "none"}, "notes_on_the_results": {"notes": ["The plasma frequency is 2.72 eV in the ab plane and 6.70 along c, with a root mean square of 4.46. On their own k-mesh, these sums have 0.24 states per eV and atom at the Fermi level.", "The resistivity times λ is 44.6 × 10⁻¹⁶ Ω m² in the ab plane and 9.40 along c, with a harmonic mean of 19.8.", "The remaining notes are on the crystal's structure and ground state.", "The crystal lies 21 meV per atom above another structure of this formula, one built by analogy with a form of LaRh₃Si₂, in space group Imma."]}, "run_times": {"this_property": ["r²SCAN single point with band energies, 3 runs (6 atoms, 539 k-points): from 11 s (bands at 70 k-points) to 24 s (bands at 320 k-points) on 4 vCPUs (AMD EPYC), summing to 47 s.", "BoltzTraP2, band interpolation and Boltzmann transport, 2 runs (6 atoms, 6 bands): 8 s (70 irreducible k-points) and 8 s (190 irreducible k-points) on 4 vCPUs (Intel Xeon).", "Together these used 4.2 vCPU-minutes."]}}